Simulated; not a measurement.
{"formula": "Cr2SiO6", "space_group": "Pnnm", "property": "band gap", "method": {"name": "HSE06, without phonons or spin–orbit coupling", "program": "dft", "known_error": "In our tests on 44 magnetic insulators of 3d metals, HSE06 missed the measured gap, mostly an edge of absorption, by 0.7 eV on average, and was usually too wide."}, "notes": ["HSE06's band edges were sought on its k-mesh, at points where the ground state's bands lie at or near their edges, and where its own levels pointed to a narrower gap. So a place that symmetry doesn't fix is usually taken from those bands, and is only rough.", "HSE06 can hold up moments and open a false gap in a compound that is really a metal, as many with one d electron or a mixed valence are.", "Coordinates of k are in the reciprocal axes of the conventional cell.", "The remaining notes are on the crystal's structure and ground state.", "r²SCAN+U can choose the wrong magnetic order, or give one to a crystal that really has none."], "caution": "The crystal's structure or ground state is in some doubt; see the notes after the results.", "structure": {"cell": {"a": 4.515, "b": 4.783, "c": 7.898}, "sites": [["Cr", "4e", 0, 0, 0.1885], ["Si", "2c", 0, 0.5, 0], ["O", "4g", 0.1906, 0.1857, 0], ["O", "8h", 0.2216, 0.6539, 0.163]], "relaxed_in": "r²SCAN+U (U = 1 eV on Cr)", "starting_structure": "a calculated one from the Open Quantum Materials Database"}, "values": {"band_gap_eV": 0.74, "gap_type": "direct", "valence_top_at": "near k = (0, 0, 0.44)", "conduction_bottom_at": "near k = (0, 0, 0.44)", "least_direct_gap_eV": 0.74, "sizes_of_the_largest_moments_within_atomic_spheres_μB": {"Cr": 1.79}}, "ground_state": {"method": "r²SCAN+U", "program": "dft", "energy_above_hull_meV_per_atom": 95, "band_gap_eV": 0.0, "magnetic_order": "ferromagnetic"}, "notes_on_the_results": {"notes": ["Both edges belong to the majority spin.", "The structure was relaxed as a metal's, since r²SCAN+U leaves it no gap.", "The remaining notes are on the crystal's structure and ground state.", "The crystal comes out as a metal with its U, which suits insulators: a U favours moments, and an order of charges or orbitals that would open a gap can be missed."]}, "run_times": {"this_property": ["HSE06 single point with band energies, 4 runs (18 atoms, 108 k-points, spin-polarised): from 50 s to 78 s (both of those: bands at 12 k-points) on 16 vCPUs (AMD EPYC), summing to 4.4 min.", "PBEsol+U single point, 6 runs (18 atoms, 18 k-points, spin-polarised): 8 to 19 s each on 4 vCPUs (Intel Xeon), summing to 74 s.", "PBEsol+U search for the lowest filling of the orbitals (18 atoms, 18 k-points, spin-polarised, light settings): 32 s on 4 vCPUs (Intel Xeon).", "Together these used 78 vCPU-minutes."]}}